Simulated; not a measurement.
{"formula": "CoIrAl2", "space_group": "P4/mmm", "property": "relaxed structure and formation energy", "method": {"name": "r²SCAN", "program": "our DFT code", "known_error": "On magnetic metals in our tests, it missed measured formation enthalpies by 0.08 eV per atom and volumes by 2% on average. Its competing phases and elements may have used any of our builds. Put on one zero, their energies agreed within 0.13 meV per atom in nine of ten, but about one magnetic run in fifty ended in another state."}, "notes": ["A learned potential took the relaxation's first steps, and DFT finished it. No distortion of lower symmetry was looked for, except any that an order of spins or orbitals brings, so the crystal may be unstable against one.", "The values with spin–orbit coupling rest on a further run, with no atom moved and the spins started along c. All the others leave it out. In our tests on six compounds, our DFT code and VASP differed by 0.01 eV per atom on average in the coupling's effect on the formation energy.", "The hull is built from a list of measured and predicted phases of these elements, in the same method. Most of those were relaxed by a learned potential and then loosely by DFT, which in a few left the potential's cell as it was.", "In our tests the cohesive energies of 22 transition metals missed by 0.4 eV per atom on average, and a compound carries its elements' errors in proportion.", "The states at the Fermi level are averaged over about 0.1 eV.", "The formation energy is relative to ferromagnetic fcc Co (lower in r²SCAN than its usual form), fcc Ir and fcc Al.", "r²SCAN puts the magnetic metals Cr, Fe and Co too low in energy beside many of their compounds, so one that has been made can seem unstable, most of all where that element is among its competing phases. In our tests, the formation energies of CoSb, Co₂P, Zr₂Co, HfCo₂, FeGe, FeSi and Cr₃Si lay about 0.1 to 0.2 eV per atom above measured ones, but those of Pt's alloys with Cr or Fe (CrPt₃, FePt, FePt₃ and Fe₃Pt) lay about as far below.", "r²SCAN can give a metal moments that are too large, or that the real one lacks, and can choose the wrong order."], "caution": "Some of these results are doubtful; see the notes after them.", "values": {"formation_energy_eV_per_atom": -0.796, "energy_above_hull_meV_per_atom": 20, "cohesive_energy_eV_per_atom": 5.55, "band_gap_eV": 0.0, "states_at_fermi_level_per_eV_per_atom": 0.19, "unenhanced_sommerfeld_coefficient_mJ_per_K2_per_mol_of_atoms": 0.45, "density_g_per_cm3": 10.19, "volume_Å3_per_atom": 12.43, "magnetic_order": "antiferromagnetic", "kind_of_order_is_decided_in_this_method": false, "net_moment_μB_per_formula_unit": 0.0, "formation_energy_with_spin_orbit_eV_per_atom": -0.782, "band_gap_with_spin_orbit_eV": 0.0, "states_at_fermi_level_with_spin_orbit_per_eV_per_atom": 0.19, "dimensions_of_bonding": 3, "is_polar": false, "nearest_neighbours_Å": {"Co–Al": 2.48, "Ir–Al": 2.58}, "neighbours": {"Co": "8 Al at 2.48 Å and 2 Ir at 2.89 Å", "Ir": "8 Al at 2.58 Å, 2 Co at 2.89 Å and 4 Ir at 2.93 Å", "Al": "4 Co at 2.48 Å, 4 Ir at 2.58 Å and 5 Al (1 at 2.71 and 4 at 2.93 Å)"}, "shortest_distances_of_other_pairs_Å": {"Co–Co": 2.93}, "lowest_mixture_of_other_formulas": [{"formula": "CoIr2Al3", "space_group": "P4/mmm", "share_of_atoms": 0.75, "formation_energy_eV_per_atom": -0.885, "structure_is_from": "OQMD"}, {"formula": "CoAl", "space_group": "Pm-3m", "share_of_atoms": 0.25, "formation_energy_eV_per_atom": -0.537, "structure_is_from": "the Materials Project"}], "energy_above_that_mixture_meV_per_atom": 2}, "structure": {"cell": {"a": 2.932, "c": 5.785}, "sites": [["Co", "1a", 0, 0, 0], ["Ir", "1b", 0, 0, 0.5], ["Al", "2h", 0.5, 0.5, 0.2345]], "relaxed_in": "r²SCAN", "before_relaxation": {"source": "a calculated one from the Open Quantum Materials Database", "space_group": "P4/mmm", "cell": {"a": 2.946, "c": 5.841}, "sites": [["Co", "1a", 0, 0, 0], ["Ir", "1b", 0, 0, 0.5], ["Al", "2h", 0.5, 0.5, 0.2348]]}}, "notes_on_the_results": {"notes": ["The crystal lies 20 meV per atom above another structure of this formula, one from the Materials Project in space group Fm-3m. That structure has a formation energy of −0.816 eV per atom and 12.6 Å³ per atom, and is listed with 4 atoms in its primitive cell. On its own mesh of k-points, that structure's gap is zero in r²SCAN.", "The magnetic order is undecided, since the lowest states are too close to rank with confidence.", "Its electrons could fill whole bands, but these overlap the next by at least 1.67 eV."]}, "run_times": {"relaxation_and_ground_state": ["The learned potential PET-OMat, first guess at the structure, which DFT may not use (4 atoms): 9 s on 4 vCPUs (AMD EPYC).", "Our DFT code, r²SCAN single point, 11 runs: from 6 s (4 atoms, 192 k-points, spin-polarised) to 17 s (8 atoms, 400 k-points, spin-polarised, light settings) on 4 vCPUs (AMD EPYC), summing to 1.8 min.", "Our DFT code, r²SCAN single point, 4 runs (spin-polarised): from 13 s to 17 s (both of those: 8 atoms, 2,048 k-points) on 16 vCPUs (AMD EPYC), summing to 60 s.", "Our DFT code, r²SCAN relaxation (4 atoms, 810 k-points, spin-polarised, 5 steps): 14 s on 4 vCPUs (AMD EPYC).", "Our DFT code, r²SCAN relaxation, 4 runs (spin-polarised): from 10 s (8 atoms, 400 k-points, 6 steps) to 21 s (16 atoms, 210 k-points, 6 steps) on 16 vCPUs (AMD EPYC), summing to 63 s.", "Our DFT code, r²SCAN single point (8 atoms, 400 k-points, spin-polarised, light settings): 16 s on 4 vCPUs (AMD EPYC).", "Our DFT code, r²SCAN single point with band energies (8 atoms, 2,048 k-points, bands at 207 k-points, spin-polarised): 17 s on 16 vCPUs (AMD EPYC).", "Our DFT code, r²SCAN single point with density of states (8 atoms, 200 k-points, 1,600-point k-mesh for the density of states, spin-polarised): 10 s on 16 vCPUs (AMD EPYC).", "Our DFT code, r²SCAN+SOC single point with density of states (8 atoms, 200 k-points, 1,600-point k-mesh for the density of states): 16 s on 16 vCPUs (AMD EPYC).", "Together these used 54 vCPU-minutes."]}}